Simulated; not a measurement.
{"formula": "K2MnSi4O10", "space_group": "P-1", "property": "magnetic ground state among collinear orders", "method": {"name": "r²SCAN+U (U = 1.7 eV on Mn)", "program": "dft", "known_error": "On oxides and halides with a U in our tests, it told rightly whether a magnet has a net moment or is an antiferromagnet in 158 of 184, missed measured ordered moments by 0.3 μB on average, and gave an order to 10 of 11 that really have none. Its competing phases and elements may have used any of our builds. Put on one zero, their energies agreed within 0.13 meV per atom in nine of ten, but about one magnetic run in fifty ended in another state."}, "notes": ["The moments are spins alone, and a site's is that within a sphere whose radius is about 0.4 of its atom's shortest bond.", "A label such as O2 counts that element's sites, in the structure's order.", "In our tests on oxides of divalent Mn or Ni, the gap in r²SCAN with a U was mostly too narrow, by up to 1.8 eV."], "caution": "Some of these results are doubtful; see the notes after them.", "structure": {"cell": {"a": 7.121, "b": 8.225, "c": 10.097, "alpha": 104.54, "beta": 101.35, "gamma": 113.29}, "sites": [["K", "2i", 0.1726, 0.3109, 0.499], ["K", "2i", 0.2306, 0.7331, 0.917], ["Mn", "2i", 0.2486, 0.1981, 0.0909], ["Si", "2i", 0.1132, 0.8775, 0.2393], ["Si", "2i", 0.2755, 0.6019, 0.2941], ["Si", "2i", 0.311, 0.1277, 0.7591], ["Si", "2i", 0.424, 0.8108, 0.6316], ["O", "2i", 0.0781, 0.1247, 0.6919], ["O", "2i", 0.0834, 0.9199, 0.0936], ["O", "2i", 0.1144, 0.6728, 0.2133], ["O", "2i", 0.1742, 0.3788, 0.2247], ["O", "2i", 0.2775, 0.9185, 0.6642], ["O", "2i", 0.2903, 0.659, 0.4647], ["O", "2i", 0.3409, 0.0384, 0.3685], ["O", "2i", 0.3788, 0.169, 0.9269], ["O", "2i", 0.4502, 0.7051, 0.739], ["O", "2i", 0.4816, 0.2844, 0.7115]], "relaxed_in": "r²SCAN+U (U = 1.7 eV on Mn)", "starting_structure": "a guess, made by putting other elements into another crystal's structure, and relaxing or resizing it with learned potentials"}, "values": {"magnetic_order": "ferromagnetic", "kind_of_order_is_decided_in_this_method": false, "net_moment_μB_per_formula_unit": 5.0, "magnetisation_T": 0.24, "site_moments_μB": {"Mn": 4.13, "O2": 0.04}, "list_of_orders": [{"order": "spins opposed in none of the Mn–Mn pairs at 3.44 Å, none at 5.83 Å, all at 5.97 Å and all at 7.71 Å", "energy_meV_per_magnetic_atom": 0.0}, {"order": "spins opposed in none of the Mn–Mn pairs at 3.44 Å, none at 5.83 Å, all at 5.97 Å and none at 7.71 Å", "energy_meV_per_magnetic_atom": 0.0}, {"order": "spins opposed in none of the Mn–Mn pairs at 3.44 Å, all at 5.83 Å, none at 5.97 Å and all at 7.71 Å", "energy_meV_per_magnetic_atom": 0.0}, {"order": "spins opposed in none of the Mn–Mn pairs at 3.44 Å, all at 5.83 Å, none at 5.97 Å and none at 7.71 Å", "energy_meV_per_magnetic_atom": 0.0}, {"order": "parallel spins", "energy_meV_per_magnetic_atom": 0}, {"order": "spins opposed in all of the Mn–Mn pairs at 3.44 Å, all at 5.83 Å, none at 5.97 Å and all at 7.71 Å", "energy_meV_per_magnetic_atom": 0.1}]}, "ground_state": {"method": "r²SCAN+U", "program": "dft", "energy_above_hull_meV_per_atom": 0}, "notes_on_the_results": {"notes": ["By their coarse meshes of k-points, the list's energies can be several meV off.", "The lowest orders that were compared lie within 1 meV per magnetic atom of each other, so in this method the crystal would order only below about 10 K, if at all, unless other pairs of spins couple more strongly.", "The magnetic order is undecided, since the lowest states are too close to rank with confidence. One of them has opposed spins and no net moment, and the values are for another.", "This is the lowest state found from 16 collinear starts. The list's distances and energies, per Mn, are from rougher runs with fewer k-points, on the structure relaxed from parallel spins. The gap depends on the order: in r²SCAN+U and on the same k-points, another state, with opposed spins and no net moment, has a gap that is 0.16 eV wider. The list leaves out further states, from 0.0 up."]}}